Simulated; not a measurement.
{"formula": "Y3Sc7Rh4", "space_group": "C2/m", "property": "magnetic ground state among collinear orders", "method": {"name": "r²SCAN", "program": "dft", "known_error": "On metals with no moment on V to Ni or in an f shell in our tests, it told rightly whether a magnet has a net moment or is an antiferromagnet in 4 of 7, gave moments to 7 of 18 that have no magnetic order, and made weak magnets' moments several times too large. Its competing phases and elements may have used any of our builds. Put on one zero, their energies agreed within 0.13 meV per atom in nine of ten, but about one magnetic run in fifty ended in another state."}, "notes": ["The moments are spins alone, and a site's is that within a sphere whose radius is about 0.4 of its atom's shortest bond.", "A label such as Y2 counts that element's sites, in the structure's order."], "caution": "Some of these results are doubtful; see the notes after them.", "values": {"magnetic_order": "antiferromagnetic", "kind_of_order_is_decided_in_this_method": false, "net_moment_μB_per_formula_unit": 0.0, "site_moments_μB": {"Y2": [0.09, -0.09], "Sc2": [0.17, -0.17], "Sc3": [0.04, -0.04], "Sc4": [0.06, -0.06]}, "list_of_orders": [{"order": "the ground state's order (spins opposed in none of the Sc2–Sc2 pairs at 6.30 Å, all at 7.17 Å and none at 7.61 Å)", "energy_meV_per_magnetic_atom": -1.5}, {"order": "spins opposed in none of the Sc2–Sc2 pairs at 6.30 Å, none at 7.17 Å and all at 7.61 Å", "energy_meV_per_magnetic_atom": -1.3}, {"order": "spins opposed in none of the Sc2–Sc2 pairs at 6.30 Å, all at 7.17 Å and all at 7.61 Å", "energy_meV_per_magnetic_atom": -0.5}, {"order": "parallel spins", "energy_meV_per_magnetic_atom": 0}]}, "structure": {"cell": {"a": 17.61, "b": 3.86, "c": 10.822, "beta": 121.89}, "sites": [["Y", "2a", 0, 0, 0], ["Y", "4i", 0.3163, 0, 0.3118], ["Sc", "2c", 0, 0, 0.5], ["Sc", "4i", 0.168, 0, 0.4085], ["Sc", "4i", 0.318, 0, 0.9764], ["Sc", "4i", 0.4943, 0, 0.7242], ["Rh", "4i", 0.119, 0, 0.8248], ["Rh", "4i", 0.3533, 0, 0.7678]], "relaxed_in": "r²SCAN", "starting_structure": "a calculated one from the Alexandria database"}, "ground_state": {"method": "r²SCAN", "program": "dft", "energy_above_hull_meV_per_atom": 83}, "notes_on_the_results": {"notes": ["By their coarse meshes of k-points, the list's energies can be several meV off.", "The magnetic order is undecided, since the lowest states are too close to rank with confidence. One of them has a net moment of 1.2 μB per formula unit, and the values are for another. Spins are parallel out to 5.07 Å, and opposed in all of the Y2–Y2 pairs at 5.53 Å and in none at 5.99 Å. DFT often gives a metal weak moments that the real one lacks, so this one's may not be real.", "This is the lowest state found from 16 collinear starts. The list's distances and energies, per magnetic atom, are from rougher runs with fewer k-points, on the structure relaxed from parallel spins. With the full k-points, and relaxed only where that promised a gain, this state lies 1.7 meV per magnetic atom below parallel spins. Relaxing this order promised next to no gain, so its structure is the one to which the parallel start relaxed. The list leaves out further states, from +3.4 up. The atoms that count as magnetic here are 2/3 of the Y and 2/7 of the Sc."]}}